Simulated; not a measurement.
{"formula": "AcMgTlH", "space_group": "P4/nmm", "property": "plasma frequency and Fermi velocity", "method": {"name": "r²SCAN", "program": "The DFT code and BoltzTraP2 26.3.1", "known_error": "In our tests on 28 metals, its plasma frequencies missed the measured ones by 13% in the median and were mostly too high, most of all in the magnets Fe and FeSn, at 1.7 and 2.6 times the measured."}, "notes": ["BoltzTraP2 interpolated the bands from 288 irreducible k-points. The sums over the Fermi surface are at 300 K, without spin–orbit coupling. The plasma frequency is Drude's, unscreened. All electrons are taken to have one mean free path λ, which isn't calculated. Correlations that make electrons heavier are left out."], "structure": {"origin_choice": 2, "cell": {"a": 4.621, "c": 8.706}, "sites": [["Ac", "2c", 0.25, 0.25, 0.3585], ["Mg", "2a", 0.75, 0.25, 0], ["Tl", "2c", 0.25, 0.25, 0.7892], ["H", "2b", 0.75, 0.25, 0.5]], "relaxed_in": "r²SCAN", "starting_structure": "a calculated one from the Alexandria database"}, "values": {"plasma_frequency_eV": 3.73, "rms_fermi_velocity_1e5_m_per_s": 5.6, "resistivity_times_mean_free_path_1e-16_ohm_m2": 20.8, "lowest_plasma_frequency_eV": 3.06, "highest_plasma_frequency_eV": 4.02, "resistivity_times_mean_free_path_along_best_axis_1e-16_ohm_m2": 17.7, "resistivity_times_mean_free_path_along_worst_axis_1e-16_ohm_m2": 31.9}, "ground_state": {"method": "r²SCAN", "program": "dft", "energy_above_hull_meV_per_atom": 0, "magnetic_order": "none"}, "notes_on_the_results": {"notes": ["The plasma frequency is 4.02 eV in the ab plane and 3.06 along c, with a root mean square of 3.73. On their own k-mesh, these sums have 0.39 states per eV and atom at the Fermi level.", "The resistivity times λ is 17.7 × 10⁻¹⁶ Ω m² in the ab plane and 31.9 along c, with a harmonic mean of 20.8."]}, "run_times": {"this_property": ["r²SCAN single point with band energies, 2 runs (8 atoms, 216 k-points): 20 s (bands at 50 k-points) and 35 s (bands at 126 k-points) on 4 vCPUs (Intel Xeon).", "r²SCAN single point with band energies, 3 runs (8 atoms, 216 k-points): from 12 s to 18 s (both of those: bands at 320 k-points) on 16 vCPUs (Intel Xeon), summing to 45 s.", "BoltzTraP2, band interpolation and Boltzmann transport, 3 runs (8 atoms, 5 bands): from 4 s (126 irreducible k-points) to 5 s (50 irreducible k-points) on 4 vCPUs (AMD EPYC), summing to 13 s.", "Together these used 17 vCPU-minutes."]}}